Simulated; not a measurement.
{"step": "CH3NH2* → CH3* + NH2*", "face": "HfSi(210)", "about": "Part of a network of reactions for the thermal atomic layer deposition of HfSi on itself. The slab was cut from the crystal at rev-vdW-DF2's lattice (a = 6.878, b = 3.778, c = 5.234 Å), and is 6.0 Å thick, with its lowest 42% of atoms held and Si outermost. In rev-vdW-DF2 it had the lowest surface energy of 39 endings of 9 low-index faces that aren't polar, each in its smallest cell, at chemical potentials midway between those of the film's equilibria with its two neighbouring solids. In rev-vdW-DF2's tests of this slab with Cl, CO and an adatom, a finer k-mesh than the energies' moved an energy of adsorption by up to 0.004 eV (0.2%), a wider cell (where the site was the same) by 0.009 eV (0.5%), and more held layers by 0.07 eV (4.1%), where the percentages are of those energies' mean size.", "method": "Plane-wave PAW DFT in our DFT code. rev-vdW-DF2 made the structures and vibrations, from starts that learned potentials proposed, and r²SCAN+rVV10, optB88-vdW and RPBE are single points on those structures. optB88-vdW is close kin to rev-vdW-DF2, so their agreement shows little, and RPBE has no dispersion, so it binds large fragments too weakly. A star marks what is adsorbed. Each fragment is alone in its cell on a clean face, where a film that grows is crowded and rough. Energies are electronic, with no zero-point energy unless they say so. The slab is Hf24Si24, with its lowest 20 atoms held, in a cell of 1.07 nm² by 22.5 Å, with a dipole correction. Its k-mesh is 2×2 shifted for structures and 3×3 for energies, which are extrapolated from a Gaussian smearing of 0.2 eV. Each energy had a search for lower electronic states. rev-vdW-DF2's also tested for a magnet, and the other methods have spin only where it found one. Wavenumbers are with the slab held still, so by the reduced mass the stretch of a bond to one of its atoms is too low, by up to about half where that atom is much the lighter. Reactants and products are each at their lowest found, and apart, from runs that aren't among those timed here. Free molecules and solids were relaxed in rev-vdW-DF2 too, in cells and meshes of their own, and each method has one cutoff for them and the slab. Atoms count as bonded within 1.22 times the sum of their covalent radii plus 0.1 Å, and hollows of different stacking aren't told apart.", "search": "The learned potential PET-MAD began 18 scans and 40 guesses with the bonds half made, and refined the lowest, which it also tried at 24 other places. Another learned potential climbed from 32 copies of the lowest tops. DFT tried 5 of the lowest paths, and a lower one may exist. Moves between sites and conformers are taken to be faster than the step. One calculator jumped between all these structures, which is the likely cause of any warning on its trajectory's energy.", "known_errors": ["Against 15 barriers of small molecules on Ru, Rh, Ir and NiAl, derived from measurements (three are those of functionals that match molecular beams, one of them RPBE), the mean absolute error was 0.41 eV (46% of the mean size) in rev-vdW-DF2, 0.50 (55%) in r²SCAN+rVV10, 0.35 (39%) in optB88-vdW and 0.16 (18%) in RPBE. On average rev-vdW-DF2 put the 7 from the gas 0.56 eV (77%) too low, the 5 splittings on the surface 0.29 eV (31%) too low and the 3 recombinations 0.28 eV (22%) too high. In rev-vdW-DF2, 29 differences between them of over 0.2 eV (0.87 on average) were 58% off, and 86% had the right sign. So rev-vdW-DF2 missed our pass mark (0.2 eV and 25%, with differences under 50% off and 85% right in sign). RPBE met it. Trends between faces are barely tested. No measured case had a halogen, a precursor or a large ligand, or was on Mo or a silicide.", "A random 162 steps were searched again on PET-MAD alone, about three times as hard and from another seed. In rev-vdW-DF2 its top was over 0.1 eV lower (about 14% of a typical barrier) in 24, and that much higher in 11. Only 10 of the lower ones were converged saddles that lead to the products, and those were at most 0.5 eV lower.", "As a test of the program alone, VASP made r²SCAN+rVV10 single points on the same structures for 1099 steps of smaller fragments without spin. Its barriers differed from our DFT code's by a mean 0.004 eV (0.6% of their mean size), and by at most 0.03."], "outcome": "The top is a saddle that was converged on DFT's forces, with a negative curvature along its mode. DFT relaxations from its two sides gave the structures before and after it. Those could stop at 0.05 eV/Å, so either may be a shelf and no true minimum.", "top_above_the_reactants_eV": {"rev-vdW-DF2": 2.11, "r²SCAN+rVV10": 2.28, "optB88-vdW": 2.13, "RPBE": 2.35, "range": "0.24 eV, 11% of their mean size (0.17 eV without RPBE)"}, "top_above_the_free_molecule_eV": {"rev-vdW-DF2": 0.62, "r²SCAN+rVV10": 0.67, "optB88-vdW": 0.6, "RPBE": 1.44, "range": "0.84 eV, 101% of their mean size (0.07 eV without RPBE)", "signs": "agree"}, "reaction_energy_eV": {"rev-vdW-DF2": 0.1, "r²SCAN+rVV10": 0.1, "optB88-vdW": 0.14, "RPBE": 0.49, "range": "0.39 eV, 188% of their mean size (0.04 eV without RPBE)", "signs": "agree"}, "rates": {"about": "By transition-state theory, at kT/h over the highest in free energy of the top and the two sides, with no tunnelling, diffusion or count of equivalent paths. Where two fragments meet, a constant is per site, and is to be multiplied by both coverages. The adsorbate's atoms vibrate harmonically on a rigid slab, with imaginary modes and those under 50 cm⁻¹ raised to that, which understates the entropy of what is loosely bound.", "°C": [200, 300, 400], "forward": {"rev-vdW-DF2_zero_point_change_to_the_top_eV": -0.17, "rev-vdW-DF2_prefactor_over_the_top_at_300_°C_per_s": "2.0e+12", "log10_rate_constant_per_s": {"rev-vdW-DF2": [-8.4, -4.7, -2.1], "r²SCAN+rVV10": [-10.2, -6.2, -3.4], "optB88-vdW": [-8.6, -4.9, -2.3], "RPBE": [-11.0, -6.9, -3.9], "range": [2.6, 2.2, 1.8], "range_without_RPBE": [1.8, 1.5, 1.3]}}, "backward": {"rev-vdW-DF2_zero_point_change_to_the_top_eV": -0.02, "rev-vdW-DF2_prefactor_over_the_top_at_300_°C_per_s": "2.6e+13", "log10_rate_constant_per_s": {"rev-vdW-DF2": [-7.9, -4.1, -1.5], "r²SCAN+rVV10": [-9.6, -5.6, -2.7], "optB88-vdW": [-7.6, -3.9, -1.3], "RPBE": [-6.2, -2.7, -0.3], "range": [3.4, 2.9, 2.4], "range_without_RPBE": [2.0, 1.7, 1.4]}}, "from_the_gas": {"about": "Of an ideal gas that is trapped at every collision, and then either leaves or takes this step, on 15 sites a nm².", "collisions_per_site_and_s_at_10_Pa": [14000.0, 13000.0, 12000.0], "log10_chance_per_collision": {"rev-vdW-DF2": [-9.9, -8.8, -7.9], "r²SCAN+rVV10": [-10.5, -9.2, -8.3], "optB88-vdW": [-9.7, -8.6, -7.8], "RPBE": [-18.6, -16.0, -14.1], "range": [8.9, 7.4, 6.3], "range_without_RPBE": [0.8, 0.6, 0.5]}}}, "in_rev-vdW-DF2": {"apart": {"CH3NH2*": "N to 1 Hf", "CH3*": "C to 2 Hf and 1 Si; H to 1 Hf (×2)", "NH2*": "N to 2 Hf"}, "along_the_path": {"before": {"eV_against_the_top_on_the_structures_mesh": -2.11, "parting_C1–N5_Å": 1.49, "bonded": "N to 1 Hf"}, "top": {"eV_against_the_top_on_the_structures_mesh": 0.0, "parting_C1–N5_Å": 1.93, "bonded": "C to 1 Hf; H to 1 Hf; N to 1 Hf"}, "after": {"eV_against_the_top_on_the_structures_mesh": -1.28, "parting_C1–N5_Å": 3.02, "bonded": "C to 2 Hf; H to 1 Hf; N to 1 Hf"}}, "at_the_top": {"bonds_to_the_slab_Å": {"C1–Hf(s)": [2.71], "H2–Hf(s)": [1.99], "N5–Hf(s)": [2.17]}, "own_bonds_Å": {"C1–H2": 1.19, "C1–H3": 1.1, "C1–H4": 1.1, "N5–H6": 1.02, "N5–H7": 1.02}, "bader_charge_e": -0.43, "bader_charges_e": {"C1": -0.1, "H2": -0.1, "H3": 0.03, "H4": 0.03, "N5": -1.03, "H6": 0.37, "H7": 0.37}, "work_function_eV": {"clean": 4.4, "with_it": 3.72}, "d_band_centre_of_the_bonded_atoms_when_clean_eV": 1.42, "largest_move_of_a_slab_atom_Å": 0.22, "wavenumbers_cm-1": "500i 116 139 149 182 271 458 521 704 801 840 1046 1264 1297 1408 1474 2087 2970 3059 3375 3482", "structure_Å": "C1 0.00 0.00 1.73; H2 0.07 1.04 1.16; H3 -1.00 0.12 2.16; H4 0.78 0.12 2.49; N5 -0.06 -1.92 1.91; H6 0.78 -2.08 2.48; H7 -0.89 -2.05 2.49; Hf(s) 0.52 0.91 -0.77; Hf(s) -0.07 -2.21 -0.24"}}, "notes": ["No barrier was sought between the gas and its adsorbed state."], "run_times": ["a search for a fragment's poses with the learned potential PET-MAD (55 atoms): 161 s on 16 vCPUs (Intel Xeon).", "a search for a step's saddles with the learned potential PET-MAD (55 atoms): 882 s on 16 vCPUs (Intel Xeon).", "rev-vdW-DF2 search for a saddle and its ends in our DFT code, with the learned potential PET-MAD choosing the steps, 2 runs (55 atoms): 570 to 1,132 s each on 16 vCPUs (AMD EPYC, Intel Xeon).", "rev-vdW-DF2 relaxation of a slab in our DFT code (48 atoms): 69 s on 16 vCPUs (Intel Xeon).", "rev-vdW-DF2 single point on a slab in our DFT code, with a search for lower electronic states, 3 runs (48 to 55 atoms): 25 to 311 s each on 16 vCPUs (Intel Xeon).", "r²SCAN+rVV10 single point on a slab in our DFT code, with a search for lower electronic states, 2 runs (48 to 55 atoms): 90 to 210 s each on 16 vCPUs (AMD EPYC, Intel Xeon).", "optB88-vdW single point on a slab in our DFT code, with a search for lower electronic states, 2 runs (48 to 55 atoms): 50 to 56 s each on 16 vCPUs (AMD EPYC, Intel Xeon).", "RPBE single point on a slab in our DFT code, with a search for lower electronic states, 2 runs (48 to 55 atoms): 24 to 36 s each on 16 vCPUs (AMD EPYC).", "searches for saddles and their ends with a learned potential, and not DFT (55 atoms): 25 s on one shared H100.", "rev-vdW-DF2 force constants of an adsorbate by finite differences in our DFT code, 2 runs (55 atoms): 184 to 553 s each on 16 vCPUs (AMD EPYC, Intel Xeon)."]}